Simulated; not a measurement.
{"kind": "a ferroelectric domain wall's energy and its barrier to moving", "material": "ZrO₂", "phase": "the polar orthorhombic phase (Pca2₁), with its long axis a, its polar and spacer layers of oxygen stacked along b, and its polar axis c. Its non-polar parent is taken as the cubic fluorite", "condition": "on its own relaxed lattice", "wall": "head-to-tail 90° wall on (011), a twin that exchanges b and c, by the operation (a,c,b)", "domains": "B is A under the operation (a,c,b) about a cation's site of the cubic fluorite. The tetragonal pattern is the oxygen columns' alternating shift along a.", "route": "As the wall moves, each oxygen stays within its own tetrahedron of cations.", "method": "Plane-wave PAW DFT at 0 K, with no applied field and no zero-point energy, in our DFT code, whose builds are named with the runs below. The main method is r²SCAN+rVV10, on whose forces the structures were relaxed. The periodic cell has 180 sites and two walls, and is 54 Å long. Its first two vectors are the single domain's, and its third was free. The two domains were joined at a plane and relaxed, from 1 start. The learned potential PET-MAD then relaxed 15 shaken or shifted copies of one wall, and DFT tried 1 of the other forms that it found. The step is a climbing elastic band of 7 images, on which one wall moves by 3.59 Å to its next like place, everywhere at once. PET-MAD relaxed 6 starting paths, and DFT 1 of them, with steps that the potential proposed. For those starts and steps, a rough term for long-range electric fields was added to the potential. All that was done again in r²SCAN and PBEsol, each from its own relaxed crystal. The values in LDA and HSE06 are single points on the main method's structures, stretched to each one's own lattice, which tend to agree better than separate relaxations would. Our DFT code's energies are on a 3×4×1 k-mesh through Γ, where the relaxations had it shifted, at a cutoff of 540 eV (510 in HSE06). Its search for lower electronic states was on for each of those points, which were closed shells, without spin. A real wall moves far more easily, by small nuclei and with the help of heat.", "numerical_checks": "In a few early wurtzites and PbTiO₃, VASP's wall energies and barriers on the same structures lay within 3% of these. In 19 walls a search three times as wide changed no energy by over 0.1%, and lowered no barrier by over 3.4 mJ/m² (7%). In short cells of 17 wurtzites and PbTiO₃ the RPA's wall energies lay 3 to 14% over r²SCAN's, and its barriers within 9%. In AgI, CuI and CuBr its energies were 25 to 290% higher, and its barriers up to 41%. In nine fluorites its energies lay within 3%, but for the Pbca wall's, which were about 10 mJ/m² (35 to 71%) lower, and its barriers were up to 54% higher. In longer cells GaN's values moved by under 1%, and the energy and barrier of PbTiO₃'s 90° wall by 1.5 and 11%.", "series": ["Domain walls in ZrO₂, on its own relaxed lattice, changing the wall", "The head-to-tail 90° wall on (011), a twin that exchanges b and c, by the operation (a,c,b), moving so that each oxygen stays within its own tetrahedron of cations, in crystals of the fluorite family on their own lattices, changing the crystal"], "lab_check": "No measured wall energy, barrier or binding energy was found for HfO₂ or ZrO₂, so these values are unchecked. Of the first twelve 180° walls calculated in Hf₀.₅Zr₀.₅O₂, the main method's lowest is the one that is locally Pbca, which is the one that has been imaged (PMC8814215). That is a weak test, since earlier calculations agree. A preprint's line scans find more La at two of HfO₂'s walls than in the domains (arXiv:2603.15041), and our mark, set beforehand, was that La paired with a vacancy binds by over 0.05 eV at more than half of the walls. It does so at four of the six that were calculated, one of them by only 0.07 eV, and the other two give no binding, since the vacancy hops. That too is weak, as it tests only a sign, and our rule for telling a hop was settled after those runs.", "wall_energy_mJ_per_m2": {"r²SCAN+rVV10": 273.2, "r²SCAN": 248.5, "PBEsol": 253.4, "LDA": 280.5, "HSE06": 240.4}, "barrier_to_one_step_mJ_per_m2": {"r²SCAN+rVV10": 7.0, "r²SCAN": 6.3, "PBEsol": 8.5, "LDA": 9.4, "HSE06": 4.8}, "agreement": "The methods agree on the sign of the wall's energy, and span 14% of the largest value. The methods agree on the sign of the barrier, and span 49% of the largest value.", "frame": "The wall lies in the xy plane, with the domain A above it and B below, and a step moves it upwards, so that B grows. From the non-polar parent, A's cations are shifted against its anions towards +x, and B's towards −x, and at a 90° wall both towards +z as well. A row is a line of atoms along x.", "in_r²SCAN+rVV10": {"single_domain": {"lattice_Å": {"a": 5.271, "b": 5.06, "c": 5.083}, "change_of_polarisation_as_the_wall_passes_by_Berry_phases_µC_per_cm2": 76.1}, "expansion_across_the_wall_pm": 10, "offset_of_A's_cation_lattice_from_B's_along_x_and_y_pm": [32, -2], "rows_across_the_wall": {"columns": "element, height above the wall (Å), shift along x (Å) from the middle of its four cations in the cubic parent", "rows": ["O -8.7 0.389", "O -8.7 0.013", "O -6.9 0.383", "O -6.9 0.013", "O -5.1 0.361", "O -5.1 0.013", "O -3.3 0.312", "O -3.3 0.025", "O -1.5 0.206", "O -1.5 -0.009", "O 0.3 -0.071", "O 0.3 0.019", "O 2.1 -0.246", "O 2.1 -0.005", "O 3.9 -0.338", "O 3.9 -0.004", "O 5.6 -0.372", "O 5.6 -0.009", "O 7.4 -0.387", "O 7.4 -0.009"]}, "bonds_and_charges": {"about": "An ion's neighbours are the counter-ions within 1.27 times the mean of its three shortest bonds.", "in_a_domain": {"Zr": {"ions_by_number_of_neighbours": {"7": 4}, "shortest_mean_longest_bond_Å": [2.035, 2.16, 2.254], "least_and_most_Bader_charge": [2.69, 2.69]}, "O": {"least_and_most_Bader_charge": [-1.35, -1.34]}}, "within_2.9_Å_of_the_wall": {"Zr": {"ions_by_number_of_neighbours": {"6": 1, "7": 5}, "shortest_mean_longest_bond_Å": [2.014, 2.167, 2.378], "least_and_most_Bader_charge": [2.68, 2.7]}, "O": {"least_and_most_Bader_charge": [-1.37, -1.32]}}, "the_same_at_the_top_of_the_step": {"Zr": {"ions_by_number_of_neighbours": {"7": 6}, "shortest_mean_longest_bond_Å": [2.022, 2.182, 2.615], "least_and_most_Bader_charge": [2.68, 2.7]}, "O": {"least_and_most_Bader_charge": [-1.37, -1.32]}}}, "step": {"wall's_area_in_the_cell_Å2": 37.8, "images'_energies_meV": [0, 3, 8, 15, 16, 14, 8, 3, 0], "share_of_the_step's_dipole_by_formal_charges": [0.0, 0.12, 0.26, 0.39, 0.52, 0.64, 0.77, 0.89, 1.0], "furthest_move": "O, by 0.48 Å", "order": "The cell's 3 moving rows go together.", "field_that_would_tilt_every_image_below_the_start_to_first_order_MV_per_cm": 0.59}}, "in_r²SCAN": {"lattice_Å": {"a": 5.286, "b": 5.072, "c": 5.097}, "change_of_polarisation_as_the_wall_passes_by_Berry_phases_µC_per_cm2": 73.1}, "in_PBEsol": {"lattice_Å": {"a": 5.256, "b": 5.05, "c": 5.07}, "change_of_polarisation_as_the_wall_passes_by_Berry_phases_µC_per_cm2": 77.1}, "band_edges": {"about": "On the k-mesh, with the potentials lined up in the middles of the domains. The twins' steps in the potential leave a field in each domain, which moves the edges too.", "r²SCAN+rVV10": {"gap_of_a_single_domain_eV": 4.403, "gap_of_the_cell_with_walls_eV": 4.34, "shifts_of_its_valence_and_conduction_edges_eV": [0.05, -0.01], "rise_of_an_electron's_potential_energy_from_B_to_A_eV": 0.2}, "HSE06": {"gap_of_a_single_domain_eV": 5.53, "gap_of_the_cell_with_walls_eV": 5.465, "shifts_of_its_valence_and_conduction_edges_eV": [0.06, -0.01], "rise_of_an_electron's_potential_energy_from_B_to_A_eV": 0.21}}, "structure_in_r²SCAN+rVV10": {"about": "The atoms within 5.5 Å of the plane where the domains were joined, in Å.", "cell": [[7.172, 0.0, 0.0], [0.0, 5.271, 0.0], [3.602, -0.043, 54.0]], "atoms": ["Zr 3.231 0.153 -4.473", "Zr -0.484 -0.134 -4.588", "O 1.984 1.917 -4.679", "O 5.077 1.446 -4.414", "O 1.508 4.541 -5.102", "O 4.855 4.078 -4.673", "Zr 1.434 2.531 -2.695", "Zr 4.915 2.757 -2.766", "O 3.287 1.180 -2.616", "O 0.099 0.779 -2.881", "O 3.125 3.822 -2.874", "O -0.312 3.402 -3.289", "Zr -0.325 0.129 -0.872", "Zr 3.105 -0.123 -0.960", "O 5.436 1.805 -1.037", "O 1.419 1.508 -0.884", "O 5.102 4.423 -1.289", "O 1.323 4.146 -1.182", "Zr 5.152 2.698 0.872", "Zr 1.537 2.527 0.935", "O 6.853 1.109 0.978", "O 3.234 0.883 0.804", "O 6.975 3.725 0.772", "O 3.293 3.439 0.357", "Zr 3.399 0.158 2.778", "Zr 7.014 -0.171 2.647", "O 1.547 1.483 2.746", "O 4.775 1.834 2.652", "O 1.731 4.135 2.514", "O 5.074 4.452 2.192", "Zr 1.706 2.783 4.445", "Zr 5.210 2.474 4.597", "O 3.316 1.190 4.629", "O 6.497 0.718 4.400", "O 3.561 3.810 4.374", "O 6.921 3.354 3.930"]}, "run_times": ["r²SCAN+rVV10 relaxation of the unit cell in our DFT code, with starts or steps proposed by the learned potential PET-MAD, and its Berry phases (12 atoms): 42 s on 8 vCPUs (AMD EPYC).", "r²SCAN+rVV10 relaxations and elastic bands of a clean wall in our DFT code, with starts or steps proposed by the learned potential PET-MAD and a rough term for long-range fields (180 atoms): 3,983 s on 16 vCPUs (Intel Xeon).", "r²SCAN+rVV10 single points in our DFT code, with a search for lower electronic states (180 atoms): 1,110 s on 16 vCPUs (AMD EPYC).", "LDA relaxation of the unit cell in our DFT code, with starts or steps proposed by the learned potential PET-MAD, and its Berry phases (12 atoms): 42 s on 8 vCPUs (AMD EPYC).", "LDA single points in our DFT code, with a search for lower electronic states (180 atoms): 294 s on 16 vCPUs (AMD EPYC).", "HSE06 relaxation of the unit cell in our DFT code, with starts or steps proposed by the learned potential PET-MAD (12 atoms): 51 s on 8 vCPUs (AMD EPYC).", "HSE06 single points in our DFT code, with a search for lower electronic states (180 atoms): 145 s on one H200.", "r²SCAN relaxation of the unit cell in our DFT code, with starts or steps proposed by the learned potential PET-MAD, and its Berry phases (12 atoms): 49 s on 8 vCPUs (AMD EPYC).", "r²SCAN relaxations and elastic bands of a clean wall in our DFT code, with starts or steps proposed by the learned potential PET-MAD and a rough term for long-range fields (180 atoms): 4,007 s on 16 vCPUs (Intel Xeon).", "r²SCAN single points in our DFT code, with a search for lower electronic states (180 atoms): 978 s on 16 vCPUs (AMD EPYC).", "PBEsol relaxation of the unit cell in our DFT code, with starts or steps proposed by the learned potential PET-MAD, and its Berry phases (12 atoms): 51 s on 8 vCPUs (AMD EPYC).", "PBEsol relaxations and elastic bands of a clean wall in our DFT code, with starts or steps proposed by the learned potential PET-MAD and a rough term for long-range fields (180 atoms): 3,895 s on 16 vCPUs (AMD EPYC).", "PBEsol single points in our DFT code, with a search for lower electronic states (180 atoms): 337 s on 16 vCPUs (AMD EPYC)."]}